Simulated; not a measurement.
{"film": "amorphous In–Ga–Zn oxide (In:Ga:Zn = 1:2:1)", "defect": "one added H", "series": "Added H atoms in amorphous In–Ga–Zn oxide (In:Ga:Zn = 1:2:1), from site to site", "method": "Plane-wave PAW DFT in our DFT code, at the one k-point (¼, ¼, ¼) and at the film's own fixed lattice. r²SCAN found the structures, with the middle of a smooth cutoff at 330 eV in the searches and then at 540 eV. HSE06, DD-PBE0 and HISS are single points at those structures, at 510 eV. DD-PBE0 has 1/ε∞ = 0.287 of exact exchange, by the film's calculated ε∞, and HISS is a double range-separated hybrid. An even number of electrons was relaxed without spin, and then tested for a lower magnetic state in r²SCAN, but in the hybrids only at saddles with a narrow gap. \"HSE06, relaxed\" is no single point, but has each structure converged again in HSE06. At each charge DFT relaxed starting structures about the site, and for a full shell that stayed there a learned potential proposed more. The lowest form at the site was taken, which needn't be the lowest in the cell. Where hops were searched, it then settled, step by step, into any lower minimum that it reaches with its electrons kept, either over less than 0.2 eV or, if that minimum is no hop away, by a way no higher than its lowest hop. Values are for the settled form unless they say otherwise. H was searched throughout one sphere, of radius 3.5 Å about an O, so its forms lie at different places. At +1 it's a hydroxyl. At −1 it was searched as H⁻ on metal, and separately as a hydroxyl beside two electrons that metals trap within 4.2 Å of the H, and a level takes the lower of those in each method unless it says otherwise. That second search mostly began by drawing two metals together as the O between them made way. It had no learned potential, hops or settling, so how fast its form arises is unknown, and charge 0 wasn't started from it. A formation energy has the Fermi level at the conduction edge, counts O from ½O₂ and H from ½H₂ at rest, and has Kumagai and Oba's correction for a charge's images. A level (q/q′) is the Fermi level at which those charges tie. Levels are counted from the same method's conduction edge in the perfect cell, with its atoms at rest, so a negative one is in the gap and a positive one in the band. That edge is at Γ, from a 2×2×2 mesh. Electrons that spread over more than a quarter of the atoms are the band's, and give no value. Atoms' shares and charges, lengths and harmonic wavenumbers are r²SCAN's. A free energy adds the ideal gas and three modes for each atom that comes or goes, and no other change in the film's vibrations or edges. To see whether the glass itself had relaxed, each full shell's form was undone, with any missing O put back in the best of up to 25 holes. A form one hop away wasn't, and may include such a gain. It's the end of one of the lowest few hops, and others may end lower. In, Ga and Zn count as bonded to O within 2.65, 2.35 and 2.5 Å, and to H within 2.45, 2.2 and 2.25. A bond to O is broken or made if it passes that by 0.15 Å on both sides. Coordinates are in Å from the O, the vacant site, the H or the middle of two H.", "film's_making": "The film is modelled by 8 cubic, periodic and stoichiometric cells of 171 atoms, with no surface and no hydrogen of their own. A learned potential cooled each from a melt, at 10 K/ps from 1,900 to 700 K, at no pressure. r²SCAN relaxed the cells to zero pressure, though a cube keeps a shear stress of about 1 GPa, and aged them: it put a vacancy (neutral, and +2) or a proton at each O, or a hydride beside each metal atom, relaxed, undid that and relaxed again, and kept any form that was over 0.04 eV lower with no O–O or metal–metal bond. A wider search can still find lower ones. A sputtered or ALD film isn't made so, and its structure may differ.", "known_errors": "At 34 sites r²SCAN's search was repeated with twice the effort and another seed. Of their 60 forms, 49 kept their energy within 0.05 eV. Seven came out lower, by up to 0.4 eV (about 30% of r²SCAN's gap), and four higher, by up to 0.75. Forms in five compositions were relaxed again in cells eight times as large, in r²SCAN at the lower cutoff and with no new search. Some bare vacancies then gave their electrons to the band, and fell by 0.4 to 1.5 eV (30% of r²SCAN's gap or more), so the small cell can hold forms that a film wouldn't. They were all three neutral ones whose filled level lay within 0.3 eV of the conduction edge, three of 13 from there to 0.7, and seven of nine at +1 within 0.6, but none of 13 deeper forms. With electrons kept at the defect, 39 levels moved by 0.05 eV (root mean square; 4% of that gap), and 81 formation energies by 0.06, but 20 others, in which more than five atoms move over 0.5 Å, by 0.18 (15%). At the same structures, 16 r²SCAN levels differed in VASP by 0.04 eV, and 40 formation energies by 0.07 (root mean squares; 3 and 5% of the gap). From each method's conduction edge, 29 levels lay on average 0.57 eV higher in r²SCAN than in the RPA with G₀W₀'s edge, and 0.40 higher in HSE06 (19 and 14% of G₀W₀'s gap). DD-PBE0's and HISS's differed from the RPA's by 2 and 5% of it (root mean squares), though their gaps are 17% wider. Those tests were made before the hydroxyl was searched at −1. With about twice the starts its energy stayed within 0.05 eV at 17 of 24 sites, fell at six, by up to 0.3 eV (about 25% of r²SCAN's gap), and rose at one, by 0.4. A site then also starts from the whole cell's other minima, which lowered about one in eight, by a median of 0.3 eV and up to 1.2. Others may be missed by as much. In cells eight times as large, 20 forms with two electrons trapped beside one H were relaxed again too. Five of the nine whose filled level lay over r²SCAN's conduction edge or within 0.3 eV of it gave them to the band, but none of 11 deeper ones. With their electrons kept, their levels moved by 0.05 eV (root mean square; 3% of r²SCAN's gap). With the hydroxyl, 13 r²SCAN levels differed in VASP by 0.02 eV (2% of the gap), and 11 lay on average 0.57 eV over the RPA's, HSE06's 0.36 over, DD-PBE0's 0.04 under and HISS's 0.06 over (19, 12, 1 and 2% of G₀W₀'s gap). The correction for images puts its whole charge at the H, which by a model of two point charges lowers its level by about 0.02 eV.", "lab_check": "We found no measured thermodynamic level or formation energy of this defect in an amorphous film, so those and their trends with composition are unchecked. r²SCAN and HSE06 make H a shallow donor in crystalline ZnO, In₂O₃ and β-Ga₂O₃, as H or muonium is observed to be, while DD-PBE0 and HISS put its (+1/−1) level 0.3 eV under β-Ga₂O₃'s conduction edge. In dense amorphous InGaZnO₄ each method makes the lowest H⁺ stabler than the lowest H⁻ up to the conduction edge, in all eight cells, and in HSE06 no neutral atom was stable at any of 58 sites, as measured carriers and muons imply. A hydroxyl beside two trapped electrons, which was searched after that check, is stabler than the cell's lowest H⁺ at the edge in one of them in DD-PBE0 and HISS, and in none in r²SCAN or HSE06. With no bar set, H⁻'s filled level there (at the 50 or so sites where it stood out from the valence band) was on average 27% shallower in HSE06 than a measured state that grows with H but may be OH's, and 3 to 6% deeper in HISS and DD-PBE0. Five of hydrogen's harmonic wavenumbers in crystalline ZnO and In₂O₃ were 5.3% from measured ones in r²SCAN (root mean square, with the stretches' anharmonicity taken out), which just misses our bar of 5%. HSE06's gap of amorphous InGaZnO₄ is 21% under measured ones, and DD-PBE0's and HISS's are 8 to 9% over.", "cell": {"atoms": "In18 Ga36 Zn18 O99", "side_Å": 12.97, "film's_density_g/cm³": 5.66}, "site": "cell 4, site 84, an O that was chosen at random, apart from its cell's others", "cell's_gap_eV": {"r²SCAN": 1.41, "HSE06": 2.56, "DD-PBE0": 3.64, "HISS": 3.5, "HSE06, relaxed": 2.61}, "calculated_static_permittivity_in_the_correction": 12.2, "charges": [{"charge": "+1", "starting_structures": "56, of which 8 went to another place or bonding", "hydrogen_is": "a hydroxyl", "hydrogen": [{"nearest_O_Å": 1.001, "next_O_Å": 1.65, "between_those_O_Å": 2.64, "nearest_O's_metals": "Ga at 1.87 Å (4 O), In at 2.13 Å (5 O)", "Bader_charge_e": 0.63}], "from_the_chosen_site_Å": 3.29, "film's_change": {"furthest_move": "Ga by 1.23 Å", "move_over_0.5_Å": "1 Ga", "bonds_broken": "1 Ga–O", "bonds_made": "1 Ga–O"}, "atoms_within_3.5_Å_xyz": "H 0.00 0.00 0.00; O 0.72 -0.36 0.59; O -1.39 0.52 -0.72; In -0.41 -0.58 2.38; Ga 2.53 -0.20 0.12; In -0.27 1.60 -2.02; O -2.01 0.65 1.98; O 0.38 2.88 -0.43; O 0.39 -0.35 -2.94; Ga -2.64 1.40 0.40; Ga -0.22 -2.00 -2.25; O -1.92 -2.01 -1.53; O 0.98 -2.97 -1.22; O -1.43 -2.40 1.87; O 2.83 -0.92 -1.60; O 3.01 1.52 0.23; Ga -2.87 -0.43 -1.87", "H's_wavenumbers_cm⁻¹": [2995, 1249, 771], "formation_energy_eV": {"r²SCAN": -0.68, "HSE06": -0.47, "DD-PBE0": -0.03, "HISS": -0.12, "HSE06, relaxed": -0.45}, "of_which_the_images'_correction_in_r²SCAN_eV": 0.1, "to_add_for_a_free_energy_eV": {"for its H, against 0.05 bar of H₂": {"100 °C": 0.43, "250 °C": 0.55}}}, {"charge": "0", "searched_without": "any start from the hydroxyl beside trapped electrons, which with one electron may be a form too, and the lowest", "starting_structures": "2, of which 1 gave electrons to the conduction band", "hydrogen_is": "H on metal", "hydrogen": [{"nearest_O_Å": 2.246, "its_metals": "Ga at 1.71 Å (3 O)", "Bader_charge_e": -0.08}], "from_the_chosen_site_Å": 2.19, "film's_change": {"furthest_move": "Ga by 1.00 Å", "move_over_0.5_Å": "1 Ga and 1 O", "bonds_broken": "1 Ga–O", "bonds_made": "1 Ga–O"}, "formation_energy_eV": {"r²SCAN": 2.36, "HSE06": 2.62, "DD-PBE0": 2.65, "HISS": 2.79, "HSE06, relaxed": 2.6}}, {"charge": "−1", "searched_as": "H⁻ on metal", "starting_structures": "45, of which 12 went to another place or bonding and 8 gave electrons to the conduction band", "hydrogen_is": "H on metal", "hydrogen": [{"nearest_O_Å": 2.48, "its_metals": "Ga at 1.54 Å (3 O)", "Bader_charge_e": -0.39}], "from_the_chosen_site_Å": 2.34, "film's_change": {"furthest_move": "Ga by 1.05 Å", "move_over_0.5_Å": "1 Ga and 1 O", "bonds_broken": "1 Ga–O", "bonds_made": "1 Ga–O"}, "atoms_within_3.5_Å_xyz": "H 0.00 0.00 0.00; Ga 0.75 -1.17 0.66; O 0.11 -0.05 -2.48; O 0.42 1.37 2.05; O -0.14 2.36 -0.90; O -2.37 0.62 0.80; Ga -0.32 -1.80 -1.92; O 0.92 -2.40 -0.71; O -0.50 -1.78 2.00; In -1.15 2.38 1.01; O 2.25 -0.71 1.65; O -2.03 -1.67 -1.28; Ga -2.02 -0.59 2.08; O 2.68 1.35 -0.18; Ga -0.94 1.52 -2.42; Ga 2.26 1.34 1.65; Zn -3.15 -0.08 -0.85; Ga 1.69 2.63 -1.09", "H's_wavenumbers_cm⁻¹": [2050, 845, 609], "highest_filled_Kohn–Sham_level_with_over_8%_on_H,_where_near_or_over_the_valence_edge_eV": {"r²SCAN": -1.32, "HSE06": -2.27, "DD-PBE0": -3.3, "HISS": -3.14, "HSE06, relaxed": -2.26}, "formation_energy_eV": {"r²SCAN": 1.14, "HSE06": 1.0, "DD-PBE0": 0.55, "HISS": 0.67, "HSE06, relaxed": 0.98}, "of_which_the_images'_correction_in_r²SCAN_eV": 0.1, "to_add_for_a_free_energy_eV": {"for its H, against 0.05 bar of H₂": {"100 °C": 0.33}}}, {"charge": "−1", "searched_as": "a hydroxyl beside two trapped electrons", "starting_structures": "90, of which 30 gave electrons to the conduction band, 18 went to another place or bonding and 5 trapped their charge elsewhere in the film", "hydrogen_is": "a hydroxyl", "hydrogen": [{"nearest_O_Å": 0.97, "next_O_Å": 2.34, "between_those_O_Å": 2.76, "nearest_O's_metals": "Ga at 2.05 Å (4 O), Zn at 2.07 Å (4 O), In at 2.28 Å (5 O)", "Bader_charge_e": 0.57}], "trapped_electrons": {"of_the_highest_filled_level": "In with 4 O has 27% (and gains 0.83 e), Ga with 4 O has 10% (and gains 0.23 e)", "closest_of_those_metals": "In–Ga at 2.65 Å, against 3.03 in the perfect film"}, "from_the_chosen_site_Å": 2.8, "film's_change": {"furthest_move": "O by 0.83 Å", "move_over_0.5_Å": "1 O", "bonds_broken": "2 In–O and 1 Ga–O"}, "atoms_within_3.5_Å_xyz": "H 0.00 0.00 0.00; O -0.78 0.38 0.44; O 0.39 -2.03 1.09; Ga -0.57 -0.73 2.15; Zn -2.07 -0.12 -1.10; O -0.98 -1.65 -1.64; In 0.02 2.44 0.99; O 1.51 1.20 1.87; O 1.23 0.07 -2.43; O 1.05 2.39 -0.90; Ga 0.78 -1.74 -2.11; Ga 0.19 1.69 -2.46; Ga 2.16 -2.23 0.67; O -1.58 1.06 -2.57; O -0.87 0.91 3.10; O 2.18 -2.34 -1.14", "H's_wavenumbers_cm⁻¹": [3684, 938, 748], "trapped_electrons'_Kohn–Sham_level_eV": {"r²SCAN": -0.18, "HSE06": -0.75, "DD-PBE0": -1.67, "HISS": -1.26, "HSE06, relaxed": -0.87}, "formation_energy_eV": {"r²SCAN": 1.1, "HSE06": 0.82, "DD-PBE0": 0.39, "HISS": 0.58, "HSE06, relaxed": 0.79}, "of_which_the_images'_correction_in_r²SCAN_eV": 0.07, "relaxed_at_+1,_in_r²SCAN_at_the_lower_cutoff": {"over_the_form_given_at_+1_eV": 0.72, "film's_furthest_atom_from_its_first_place_Å": 0.37}}], "level_(+1/−1)_from_the_conduction_edge_eV": {"r²SCAN": 0.89, "HSE06": 0.64, "DD-PBE0": 0.21, "HISS": 0.35, "HSE06, relaxed": 0.62}, "that_level_with_each_form_at_−1_eV": {"searched as H⁻ on metal": {"r²SCAN": 0.91, "HSE06": 0.73, "DD-PBE0": 0.29, "HISS": 0.39, "HSE06, relaxed": 0.71}, "searched as a hydroxyl beside two trapped electrons": {"r²SCAN": 0.89, "HSE06": 0.64, "DD-PBE0": 0.21, "HISS": 0.35, "HSE06, relaxed": 0.62}}, "stable_charge_at_the_conduction_edge,_before_any_hop": {"r²SCAN": "+1", "HSE06": "+1", "DD-PBE0": "+1", "HISS": "+1", "HSE06, relaxed": "+1"}, "those_methods_agree_on_it": true, "notes": ["At charge +1, the film doesn't go back once the defect is undone, but in r²SCAN stays 0.22 eV over where it began.", "In the first form at −1, the film doesn't go back once the defect is undone, but in r²SCAN stays 0.25 eV over where it began.", "In the second form at −1, in r²SCAN, the highest filled level lies over the conduction edge or within 0.3 eV of it, so in a larger cell the band may take its electrons."], "note_on_the_runs": "A run of rough relaxations has up to four, with the time of all and the steps of the longest.", "run_times": ["rough r²SCAN relaxations of a search, in our DFT code, 31 runs (171 to 172 atoms): 83 to 550 s each on 8 vCPUs (AMD EPYC, Intel Xeon).", "relaxations with a learned potential, and not DFT, 2 runs (172 atoms): 6 to 9 s each on one shared H100.", "r²SCAN relaxation and single point, in our DFT code, 6 runs (171 to 172 atoms): 254 to 668 s each on 8 vCPUs (AMD EPYC, Intel Xeon).", "single points in HSE06, DD-PBE0, HISS, with the search for lower states, in our DFT code, 4 runs (171 to 172 atoms): 38 to 112 s each on one H200.", "HSE06 relaxation and single point, in our DFT code, 4 runs (171 to 172 atoms): 22 to 49 s each on one H200.", "r²SCAN force constants by finite differences, in our DFT code, 3 runs (172 atoms): 273 to 614 s each on 8 vCPUs (AMD EPYC, Intel Xeon).", "the molecule H₂ in each method, in our DFT code (2 atoms): 43 s on one H200.", "rough r²SCAN relaxations of a search, in our DFT code, 25 runs (171 to 172 atoms): 119 to 3,670 s each on 4 vCPUs (AMD EPYC, Intel Xeon).", "single points in HSE06, DD-PBE0, HISS, with the search for lower states, in our DFT code (172 atoms): 60 s on one H100.", "HSE06 relaxation and single point, in our DFT code (172 atoms): 38 s on one H100.", "rough r²SCAN relaxations of a search, in our DFT code (171 atoms): 12 s on one H200.", "r²SCAN relaxation and single point, in our DFT code (171 atoms): 13 s on one H200.", "single points in r²SCAN, HSE06, DD-PBE0, HISS, with the search for lower states, in our DFT code (171 atoms): 143 s on one H200.", "single points in HSE06, with the search for lower states, in our DFT code (171 atoms): 35 s on one H200."]}